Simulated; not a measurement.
{"formula": "BN", "space_group": "P6_3mc", "property": "point defect", "of": {"defect": "interstitial Li"}, "method": {"name": "r²SCAN supercell at one k-point, searched from several starting structures in PBEsol, corrected for its size, and set against HSE06's band edges", "program": "VASP 6.6.1, with our DFT code for the band edges and the permittivity, and pydefect 0.10.1 for the correction"}, "notes": ["Charges from +1 to −1 were calculated, in a supercell of 128 atoms whose images lie 9.8 Å apart. There, at one mean-value k-point, away from Γ, VASP relaxed seven defect structures with PBEsol, and then, with r²SCAN, the best at each charge that the defect held. A relaxation stops, often at its first step in the second functional, once it is predicted to gain under 4 meV more in the first or 8 meV in the second, and that gain is counted. One that runs out of steps may have up to 50 meV left. The size correction (after Kumagai and Oba) uses a static permittivity of 6.7 to 7.2 by axis.", "N₂ is taken as no richer than at 1000 K and 1 bar, and all else is at 0 K.", "Only its likeliest places were calculated, so a lower one may have been missed. Only the nearest neighbours are listed, so longer bonds may be left out. HSE06 often makes so wide a gap too narrow, by a few tenths of an eV or, in the widest, by over 2 eV, so levels may lie further from one edge or both than is given, and one just inside the true gap may be missed. The edges' error also passes into the formation energies of charged states, and of those with a shallow or localised carrier.", "The remaining notes are on the crystal's structure and ground state.", "The gap in r²SCAN is typically 20 to 30% too narrow, by our tests."], "caution": "Some of these results are doubtful; see the notes after them.", "structure": {"cell": {"a": 2.544, "c": 4.208}, "sites": [["B", "2b", "1/3", "2/3", 0], ["N", "2b", "1/3", "2/3", 0.3746]], "relaxed_in": "r²SCAN", "starting_structure": "a calculated one from the Materials Project"}, "values": {"host_band_gap_eV": 6.53, "stable_charges": [1, 0], "transition_levels": [{"charges": "+1/0", "above_valence_band_eV": 6.41, "below_conduction_band_eV": 0.12, "kind": "shallow donor"}], "formation_energy_with_fermi_level_at_valence_band_top_eV": {"+1": 1.54, "0": 7.95}, "formation_energy_with_fermi_level_in_mid_gap_eV": 4.8, "growth_for_these_energies": {"favours_the_defect": "most", "chemical_potentials_from_elements_at_0_K_eV": {"Li": -0.28}, "in_equilibrium_with": ["solid LiB₃ from the Materials Project", "solid Li₃BN₂ from the Materials Project"]}}, "ground_state": {"method": "r²SCAN", "program": "our DFT code", "energy_above_hull_meV_per_atom": 78, "magnetic_order": "none"}, "notes_on_the_results": {"notes": ["Aligned by the mean electrostatic potential, HSE06's valence-band top lies 0.69 eV below r²SCAN's, and its conduction-band bottom 0.12 eV above r²SCAN's, whose gap is 5.72 eV with the supercell's settings. Unless it is said below, a deep level stays put while those edges move, so its depth changes by that edge's shift.", "The level (+1/0) is shallow: no deeper state of its electron was found by a search that began in PBEsol, and a hydrogen-like model with a calculated band mass of 0.41 free-electron masses binds it by roughly 0.12 eV.", "At a charge of +1, it has 6 N at 1.71 to 1.97 Å and 6 B at 1.77 to 2.04 Å.", "From its element at 0 K, whatever else that would form, it costs 0.28 eV less.", "With the Fermi level at the valence-band top, the formation energy is 17.51 eV at a charge of −1. By these runs that charge is never stable, and in a larger cell the defect may not keep it.", "The remaining notes are on the crystal's structure and ground state.", "The crystal lies 78 meV per atom above another structure of this formula, a measured one (COD 9008997) in space group P6_3/mmc, whose strongest bonds, judged by their lengths, form layers."], "on_the_method": {"known_error": "This sort of defect wasn't checked systematically, but donors' levels deeper than 0.1 eV were 0.4 eV from measured ones on average, and anion vacancies' 0.6 eV; formation energies were 0.5 eV off for Schottky and Frenkel pairs, nearly all in halides, and a like calculation of neutral oxygen vacancies was 0.8 eV off."}}, "run_times": {"this_property": ["Our DFT code, r²SCAN single point (4 atoms, 486 k-points): 4 s on 4 vCPUs (AMD EPYC).", "Our DFT code, HSE06 single point with band energies, 2 runs (4 atoms, 320 k-points, bands at 1 k-point): 5 to 6 s each on 16 vCPUs (AMD EPYC).", "Our DFT code, r²SCAN single point with band energies (4 atoms, 1,008 k-points, bands at 4 k-points): 5 s on 4 vCPUs (AMD EPYC).", "Our DFT code, r²SCAN DFPT Γ-point phonons, permittivity and Born charges with their ground state (4 atoms, 486 k-points, further k-points of its own for the field's response): 9 s on 4 vCPUs (AMD EPYC).", "pydefect, finite-size charge corrections, 7 runs: 2 s each on 4 vCPUs (AMD EPYC), summing to 14 s.", "Its runs, timed or not, include those on the perfect crystal, and any on an element, but not those behind its hull of competing phases."]}}